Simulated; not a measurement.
{"series": "Ions by the loss of F from CHFIₙ, in the gas", "what_changes": "the number of I ligands, n", "about": "These values are gathered from the members' own records, and the series may have further members that aren't given here. A pair of members is compared in the methods that have both. The methods disagree on it if two put it in opposite orders, each by more than any stated margin, and it's otherwise too close to tell if one is within that margin. Signs are counted likewise. A percentage is null where the mean size is within the margin. Agreement between methods doesn't show that they're right.", "quantities": [{"quantity": "the threshold at 0 K of dissociative attachment, with the electron on what is lost, in eV", "methods_and_checks": ["A threshold is the least energy that an electron has to bring for the parts at rest, with no barrier or resonance calculated, and a negative one means that the step gives out energy. Single points in PySCF, in a triple-zeta basis with diffuse functions (quadruple zeta for CCSD(T)), on ωB97X-D3(BJ) structures, with a shared spin–orbit shift and, unless the value is vertical, zero-point energy. A member may never have been made. Each ion has the lowest form that any start reached. Other isomers weren't searched for, and may lie lower. Thresholds of attachment aren't checked against measurements."], "members": [{"member": "e⁻ + CHFI → CHI + F⁻", "note": "The methods disagree on the spin of CHI: the triplet is lower in PBE0-D3(BJ) and r²SCAN-D4, by up to 0.25 eV. The relaxed CHI is taken as the singlet in every method. In the reference determinant of CCSD(T), CHI is a mixture of spins (⟨S²⟩ is 0.48, against 0.00 for a pure singlet), which makes CCSD(T) less sure.", "ωB97M-V": 1.51, "PBE0-D3(BJ)": 1.8, "r²SCAN-D4": 1.83, "B2GP-PLYP-D3(BJ)": 1.5, "CCSD(T)": 1.41}, {"member": "e⁻ + CHFI2 → CHI2 + F⁻", "ωB97M-V": 1.14, "PBE0-D3(BJ)": 1.1, "r²SCAN-D4": 1.03, "B2GP-PLYP-D3(BJ)": 1.0, "CCSD(T)": 1.04}], "agreement": {"margin": 0.05, "all methods": {"on_each_member's_sign": {"agree": 2, "disagree": 0}, "on_each_pair's_order": {"agree": 1, "disagree": 0}}, "PBE0-D3(BJ) against ωB97M-V": {"on_each_member's_sign": {"agree": 2, "disagree": 0}, "on_each_pair's_order": {"agree": 1, "disagree": 0}, "mean_difference": 0.125, "mean_absolute_difference_as_percent_of_the_mean_size": 12.5, "mean_absolute_difference_in_changes_between_members_as_percent_of_their_mean_size": 89.2}, "r²SCAN-D4 against ωB97M-V": {"on_each_member's_sign": {"agree": 2, "disagree": 0}, "on_each_pair's_order": {"agree": 1, "disagree": 0}, "mean_difference": 0.105, "mean_absolute_difference_as_percent_of_the_mean_size": 16.2, "mean_absolute_difference_in_changes_between_members_as_percent_of_their_mean_size": 116.2}, "B2GP-PLYP-D3(BJ) against ωB97M-V": {"on_each_member's_sign": {"agree": 2, "disagree": 0}, "on_each_pair's_order": {"agree": 1, "disagree": 0}, "mean_difference": -0.075, "mean_absolute_difference_as_percent_of_the_mean_size": 5.7, "mean_absolute_difference_in_changes_between_members_as_percent_of_their_mean_size": 35.1}, "CCSD(T) against ωB97M-V": {"on_each_member's_sign": {"agree": 2, "disagree": 0}, "on_each_pair's_order": {"agree": 1, "disagree": 0}, "mean_difference": -0.1, "mean_absolute_difference_as_percent_of_the_mean_size": 7.5, "mean_absolute_difference_in_changes_between_members_as_percent_of_their_mean_size": 0.0}}}, {"quantity": "the threshold at 0 K of dissociative ionisation, in eV", "methods_and_checks": ["A threshold is the least energy that an electron has to bring for the parts at rest, with no barrier or resonance calculated, and a negative one means that the step gives out energy. Single points in PySCF, in a triple-zeta basis with diffuse functions (quadruple zeta for CCSD(T)), on ωB97X-D3(BJ) structures, with a shared spin–orbit shift and, unless the value is vertical, zero-point energy. A member may never have been made. Each ion has the lowest form that any start reached. Other isomers weren't searched for, and may lie lower. The check that follows covers only the members that are marked as within it. On 16 measured thresholds of dissociative ionisation (of halomethanes, three hydrides and three carbonyls), ωB97M-V is off by a mean of 0.25 eV (2.1%), which passes the limit of 3% that was set beforehand, as do its trends."], "members": [{"member": "e⁻ + CHFI → CHI⁺ + F + 2 e⁻", "ωB97M-V": 13.48, "PBE0-D3(BJ)": 13.5, "r²SCAN-D4": 13.51, "B2GP-PLYP-D3(BJ)": 13.31, "CCSD(T)": 13.27}, {"member": "e⁻ + CHFI2 → CHI2⁺ + F + 2 e⁻", "note": "It's within the check.", "ωB97M-V": 12.29, "PBE0-D3(BJ)": 12.14, "r²SCAN-D4": 12.12, "B2GP-PLYP-D3(BJ)": 12.03, "CCSD(T)": 12.12}], "agreement": {"margin": 0.05, "all methods": {"on_each_member's_sign": {"agree": 2, "disagree": 0}, "on_each_pair's_order": {"agree": 1, "disagree": 0}}, "PBE0-D3(BJ) against ωB97M-V": {"on_each_member's_sign": {"agree": 2, "disagree": 0}, "on_each_pair's_order": {"agree": 1, "disagree": 0}, "mean_difference": -0.065, "mean_absolute_difference_as_percent_of_the_mean_size": 0.7, "mean_absolute_difference_in_changes_between_members_as_percent_of_their_mean_size": 14.3}, "r²SCAN-D4 against ωB97M-V": {"on_each_member's_sign": {"agree": 2, "disagree": 0}, "on_each_pair's_order": {"agree": 1, "disagree": 0}, "mean_difference": -0.07, "mean_absolute_difference_as_percent_of_the_mean_size": 0.8, "mean_absolute_difference_in_changes_between_members_as_percent_of_their_mean_size": 16.8}, "B2GP-PLYP-D3(BJ) against ωB97M-V": {"on_each_member's_sign": {"agree": 2, "disagree": 0}, "on_each_pair's_order": {"agree": 1, "disagree": 0}, "mean_difference": -0.215, "mean_absolute_difference_as_percent_of_the_mean_size": 1.7, "mean_absolute_difference_in_changes_between_members_as_percent_of_their_mean_size": 7.6}, "CCSD(T) against ωB97M-V": {"on_each_member's_sign": {"agree": 2, "disagree": 0}, "on_each_pair's_order": {"agree": 1, "disagree": 0}, "mean_difference": -0.19, "mean_absolute_difference_as_percent_of_the_mean_size": 1.5, "mean_absolute_difference_in_changes_between_members_as_percent_of_their_mean_size": 3.4}}}, {"quantity": "the threshold at 0 K of dissociative attachment, with the electron on what remains, in eV", "methods_and_checks": ["A threshold is the least energy that an electron has to bring for the parts at rest, with no barrier or resonance calculated, and a negative one means that the step gives out energy. Single points in PySCF, in a triple-zeta basis with diffuse functions (quadruple zeta for CCSD(T)), on ωB97X-D3(BJ) structures, with a shared spin–orbit shift and, unless the value is vertical, zero-point energy. A member may never have been made. Each ion has the lowest form that any start reached. Other isomers weren't searched for, and may lie lower. Thresholds of attachment aren't checked against measurements."], "members": [{"member": "e⁻ + CHFI → CHI⁻ + F", "ωB97M-V": 3.15, "PBE0-D3(BJ)": 3.19, "r²SCAN-D4": 3.18, "B2GP-PLYP-D3(BJ)": 3.13, "CCSD(T)": 3.04}, {"member": "e⁻ + CHFI2 → CHI2⁻ + F", "ωB97M-V": 2.58, "PBE0-D3(BJ)": 2.54, "r²SCAN-D4": 2.52, "B2GP-PLYP-D3(BJ)": 2.52, "CCSD(T)": 2.45}], "agreement": {"margin": 0.05, "all methods": {"on_each_member's_sign": {"agree": 2, "disagree": 0}, "on_each_pair's_order": {"agree": 1, "disagree": 0}}, "PBE0-D3(BJ) against ωB97M-V": {"on_each_member's_sign": {"agree": 2, "disagree": 0}, "on_each_pair's_order": {"agree": 1, "disagree": 0}, "mean_difference": 0.0, "mean_absolute_difference_as_percent_of_the_mean_size": 1.4, "mean_absolute_difference_in_changes_between_members_as_percent_of_their_mean_size": 14.0}, "r²SCAN-D4 against ωB97M-V": {"on_each_member's_sign": {"agree": 2, "disagree": 0}, "on_each_pair's_order": {"agree": 1, "disagree": 0}, "mean_difference": -0.015, "mean_absolute_difference_as_percent_of_the_mean_size": 1.6, "mean_absolute_difference_in_changes_between_members_as_percent_of_their_mean_size": 15.8}, "B2GP-PLYP-D3(BJ) against ωB97M-V": {"on_each_member's_sign": {"agree": 2, "disagree": 0}, "on_each_pair's_order": {"agree": 1, "disagree": 0}, "mean_difference": -0.04, "mean_absolute_difference_as_percent_of_the_mean_size": 1.4, "mean_absolute_difference_in_changes_between_members_as_percent_of_their_mean_size": 7.0}, "CCSD(T) against ωB97M-V": {"on_each_member's_sign": {"agree": 2, "disagree": 0}, "on_each_pair's_order": {"agree": 1, "disagree": 0}, "mean_difference": -0.12, "mean_absolute_difference_as_percent_of_the_mean_size": 4.2, "mean_absolute_difference_in_changes_between_members_as_percent_of_their_mean_size": 3.5}}}]}